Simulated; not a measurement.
{"formula": "CsPrMo2O8", "space_group": "Pccm", "property": "effective masses", "method": {"name": "r²SCAN without spin–orbit coupling or phonons, as the bare bands' conductivity masses, averaged over each edge's carriers at 300 K", "program": "Our DFT code and BoltzTraP2 26.3.1"}, "notes": ["A carrier's mass is the harmonic mean over directions.", "The distance to the next band is the least at one k-point, among the states within 0.1 eV of the edge.", "Real 4f levels, which are left out, can lie within the gap, and then take the place of a band edge.", "Values are capped at 50 mₑ. A heavier mass is only rough, and the interpolation's noise can make it far too light.", "Coordinates of k are in the reciprocal axes of the conventional cell.", "The remaining notes are on the crystal's structure and ground state.", "Pr is calculated as trivalent, with its 4f electrons held in the core, so their moment and levels are left out. Its PAW file is pslibrary's, regenerated with an added f projector that was set by agreement with VASP.", "Pr's filled 4f level can really lie above the anions' bands, and narrow the gap greatly.", "The gap in r²SCAN is usually too narrow, unless a real 4f level lies inside it."], "caution": "Some of these results are doubtful; see the notes after them.", "structure": {"cell": {"a": 5.139, "b": 9.659, "c": 8.322}, "sites": [["Cs", "2e", 0, 0, 0.25], ["Pr", "2g", 0, 0.5, 0.25], ["Mo", "4q", 0.4814, 0.2991, 0], ["O", "4q", 0.2581, 0.5711, 0], ["O", "4q", 0.376, 0.862, 0], ["O", "8r", 0.27, 0.3075, 0.1687]], "relaxed_in": "r²SCAN", "starting_structure": "a measured one from the Crystallography Open Database"}, "values": {"electron_mass_mₑ": 2.6, "electron_masses_by_direction_mₑ": {"along a": 1.6, "along c": 2.0, "along b": 42}, "electron_density_of_states_mass_mₑ": 3.4, "effective_density_of_conduction_states_at_300_K_per_cm3": 1.6e+20, "conduction_bottom_at": "zone-boundary point k = (0, 0.5, 0)", "distance_to_the_next_conduction_band_eV": 0.17, "hole_mass_mₑ": 3.5, "hole_masses_by_direction_mₑ": {"along c": 1.3, "along a": 17, "along b": "over 50"}, "hole_density_of_states_mass_mₑ": 9.9, "effective_density_of_valence_states_at_300_K_per_cm3": 7.8e+20, "valence_top_at": "zone-boundary point k = (0, 0.5, 0)", "distance_to_the_next_valence_band_eV": 0.0}, "ground_state": {"method": "r²SCAN", "program": "our DFT code", "energy_above_hull_meV_per_atom": 0, "magnetic_order_without_4f_moments": "none"}, "notes_on_the_results": {"notes": ["Holes, whose edge lies at the zone-boundary point k = (0, 0.5, 0): 1.27 mₑ along c, 16.6 along a and 130 along b, with a harmonic mean of 3.50. Their density-of-states mass, with all bands and valleys, is 9.88 mₑ. At the edge's own wavevector, the next band lies 0.06 eV lower. Among the states within 0.1 eV of the edge, that vertical distance falls to zero."], "on_the_method": {"known_error": "We have no test on bands as narrow as its holes', whose masses depend strongly on the functional, and whose real carriers often hop as small polarons."}}, "run_times": {"this_property": ["Our DFT code, r²SCAN single point with band energies, 5 runs (24 atoms, 24 k-points): from 12 s (bands at 36 k-points) to 41 s (bands at 320 k-points) on 16 vCPUs (AMD EPYC), summing to 2.2 min.", "BoltzTraP2, band interpolation and Boltzmann transport (24 atoms, 13 bands, 460 irreducible k-points): 6 s on 4 vCPUs (AMD EPYC).", "Together these used 36 vCPU-minutes."]}}